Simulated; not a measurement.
{"formula": "Ni9Al2As", "space_group": "P4/mmm", "property": "magnetic moments under pressure", "method": {"name": "r²SCAN, from cells of slightly less and more volume with the shape and atoms relaxed, at 0 K", "program": "dft", "known_error": "In our tests of r²SCAN on three strongly magnetic metals, the net moment's fall with pressure was within 12% of the measured one in two of them, but three times too small in YFe₂, and in 29 crystals whose d ln m/d ln V was 1 or more, another meta-GGA found no magnetic order in half, and typically differed by a factor of two in the rest."}, "caution": "The crystal's structure or ground state is in some doubt; see the notes after the results.", "structure": {"cell": {"a": 3.523, "c": 10.645}, "sites": [["Ni", "1a", 0, 0, 0], ["Ni", "2e", 0, 0.5, 0.5], ["Ni", "2g", 0, 0, 0.333], ["Ni", "4i", 0, 0.5, 0.1676], ["Al", "2h", 0.5, 0.5, 0.3363], ["As", "1c", 0.5, 0.5, 0]], "relaxed_in": "r²SCAN", "starting_structure": "a calculated one from the Alexandria database"}, "values": {"log_moment_slope_with_log_volume": 2.13, "hydrostatic_bulk_modulus_GPa": 203}, "ground_state": {"method": "r²SCAN", "program": "dft", "energy_above_hull_meV_per_atom": 17, "magnetic_order": "antiferromagnetic", "kind_of_order_is_decided_in_this_method": false}, "notes_on_the_results": {"notes": ["With 2% less and more volume (steps of 0.02 in ln V), and the shape and atoms relaxed, in the same magnetic order, the pressure changes by +4.26 and −3.88 GPa, which is a bulk modulus of 203 GPa. Each 1% of volume changes a by 0.33% and c by 0.33%.", "The integral of the spin density's size, which is 0.25 μB per atom, changes by −4.13% when squeezed and by +4.38% when stretched, so d ln m/d ln V is 2.13.", "The remaining notes are on the crystal's structure and ground state.", "The magnetic order is undecided, since the lowest states are too close to rank with confidence. DFT often gives a metal weak moments that the real one lacks, so this one's may not be real."]}, "run_times": {"this_property": ["r²SCAN relaxation in a fixed cell, 7 runs (24 atoms, 392 k-points, spin-polarised): from 38 s (1 step) to 95 s (3 steps) on 16 vCPUs, summing to 7.5 min."]}}